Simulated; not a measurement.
{"formula": "ZnTe", "space_group": "Cmcm", "property": "Bader charges", "method": {"name": "r²SCAN+rVV10, with Bader's analysis of the density", "program": "our DFT code", "known_error": "In our tests on over 100 crystals, our DFT code's and VASP's mean charges of an element differed by 0.01 e in the median, and by about 0.3 e at most, in perchlorates, where our DFT code's match a calculation with all the electrons."}, "notes": ["A Bader charge is not an oxidation state: in a salt it's usually smaller, and in an alloy it also counts how the atoms share the space.", "Our own script averages the atoms' charges, and gives any maximum of the density on a bond between two like atoms of a non-metal or metalloid to those atoms.", "Electrons between the atoms, as in an electride, count as an atom's unless the density has a maximum there.", "The values leave out spin–orbit coupling."], "caution": "The crystal's structure or ground state is in some doubt; see the notes after the results.", "structure": {"cell": {"a": 5.451, "b": 6.572, "c": 5.425}, "sites": [["Zn", "4c", 0, 0.1385, 0.25], ["Te", "4c", 0, 0.7305, 0.25]], "relaxed_in": "r²SCAN+rVV10", "starting_structure": "a calculated one from the Materials Project"}, "values": {"mean_charges_e": {"Zn": 0.59, "Te": -0.59}, "mean_basin_volumes_Å3": {"Zn": 15.1, "Te": 33.5}}, "ground_state": {"method": "r²SCAN+rVV10", "program": "our DFT code", "energy_above_hull_meV_per_atom": 271, "magnetic_order": "none"}, "notes_on_the_results": {"notes": ["The remaining notes are on the crystal's structure and ground state.", "Started from a learned potential's guess instead, DFT relaxes the crystal into another form, with space group P6_3/mmc and 29.08 Å³ per atom, which is 43 meV per atom lower.", "The crystal lies 271 meV per atom above another structure of this formula, a measured one (COD 1540181) in space group F-43m."]}, "run_times": {"this_property": ["Our DFT code, r²SCAN+rVV10 single point with Bader charges (4 atoms, 2,304 k-points): 10 s on 16 vCPUs (Intel Xeon)."]}}